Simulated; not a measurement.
{"formula": "LaCuTeS", "space_group": "P2_1/c", "property": "point defect", "of": {"defect": "interstitial H"}, "method": {"name": "r²SCAN supercell at one k-point, searched from several starting structures in PBEsol, corrected for its size, and set against HSE06's band edges", "program": "VASP 6.6.1, with our DFT code for the band edges and the permittivity, and pydefect 0.10.1 for the correction", "known_error": "Hydrogen's levels were 0.07 eV from measured ones on average in eight semiconductors; formation energies were 0.5 eV off for Schottky and Frenkel pairs, nearly all in halides, and a like calculation of neutral oxygen vacancies was 0.8 eV off."}, "notes": ["Charges from +1 to −1 were calculated, in a supercell of 48 atoms whose images lie 10.2 Å apart. There, at one mean-value k-point, away from Γ, VASP relaxed twelve defect structures with PBEsol, and then, with r²SCAN, the best at each charge that the defect held. A relaxation stops, often at its first step in the second functional, once it is predicted to gain under 4 meV more in the first or 8 meV in the second, and that gain is counted. One that runs out of steps may have up to 50 meV left. The size correction (after Kumagai and Oba) uses a static permittivity of 20 to 26 by axis.", "H₂ is taken as no richer than at 1000 K and 1 bar, and all else is at 0 K. Steam and hydrogen's other gaseous compounds are counted only as solids at 0 K, so in a crystal that hydrogen reduces easily the true formation energy is higher.", "The remaining notes are on the crystal's structure and ground state.", "r²SCAN puts Cu's and Ag's filled d levels too high, so such a compound's gap is typically 0.6 to 1.1 eV too narrow, and can close.", "With spin–orbit coupling a gap in r²SCAN is usually too narrow, so it needn't be nearer the real one than the gap without."], "caution": "Some of these results are doubtful; see the notes after them.", "structure": {"cell": {"a": 6.514, "b": 7.792, "c": 7.512, "beta": 94.69}, "sites": [["La", "4e", 0.1428, 0.0292, 0.2765], ["Cu", "4e", 0.4289, 0.6541, 0.4564], ["Te", "4e", 0.3805, 0.1088, 0.7228], ["S", "4e", 0.0948, 0.7277, 0.4999]], "relaxed_in": "r²SCAN", "starting_structure": "a measured one from the Crystallography Open Database"}, "values": {"host_band_gap_eV": 1.07, "stable_charges": [1, 0, -1], "transition_levels": [{"charges": "+1/0", "above_valence_band_eV": 0.38, "below_conduction_band_eV": 0.68}, {"charges": "0/-1", "above_valence_band_eV": 0.62, "below_conduction_band_eV": 0.44}], "formation_energy_with_fermi_level_at_valence_band_top_eV": {"+1": 1.35, "0": 1.73, "-1": 2.35}, "formation_energy_with_fermi_level_in_mid_gap_eV": 1.73, "growth_for_these_energies": {"favours_the_defect": "most", "chemical_potentials_from_elements_at_0_K_eV": {"H": -0.71}, "in_equilibrium_with": ["H₂ gas at 1000 K and 1 bar"]}, "unpaired_electrons": {"+1": 0, "0": 1, "-1": 0}, "capture_of_a_carrier": {"charge_before": -1, "captures": "hole", "zero_phonon_line_eV": 0.62, "relaxation_energy_eV": 0.24, "mean_phonon_energy_meV": 48, "huang_rhys_factor": null, "classical_barrier_to_nonradiative_capture_eV": 0.16, "emission_peak_if_radiative_eV": 0.39, "emission_width_at_300_K_eV": 0.29}}, "ground_state": {"method": "r²SCAN", "program": "our DFT code", "energy_above_hull_meV_per_atom": 0, "magnetic_order": "none"}, "notes_on_the_results": {"notes": ["Aligned by the mean electrostatic potential, HSE06's valence-band top lies 0.37 eV below r²SCAN's, and its conduction-band bottom level with r²SCAN's, whose gap is 0.69 eV with the supercell's settings. These values leave out spin–orbit coupling, which narrows the ground state's gap by 0.14 eV. Unless it is said below, a deep level stays put while those edges move, so its depth changes by that edge's shift.", "At a charge of +1, it has 1 S at 1.44 Å. At a charge of 0, with one unpaired electron and 66% of the atoms' spin on two Cu, two Te and one H, it has 2 Cu at 1.60 to 1.68 Å and 1 La at 2.33 Å. At a charge of −1, it has 2 Cu at 1.63 to 1.67 Å and 1 La at 2.28 Å.", "At a charge of −1 the defect can capture a hole from the valence-band top, which frees 0.62 eV. The atoms then move, by 5.1 amu^½ Å in mass-weighted distance, and give 0.24 eV to phonons, so the emission peaks at 0.39 eV. Of that relaxation, 0.08 eV is the correction for the cell's size, mostly for the ions' polarisation beyond it. The motion and its forces are only those within the cell. By the forces that set off that motion, the phonons' mean energy is 48 meV, and so the Huang–Rhys factor is 5.0. That makes the band 0.25 eV wide at half its height in the cold, and 0.29 eV at 300 K. The two states' parabolas cross 0.16 eV up, which is the classical barrier to capture without light. Any error in HSE06's gap passes into these energies. Stiff modes rule the phonons' mean energy, and far softer ones the atoms' motion, so that Huang–Rhys factor can't be trusted. In our tests in GaN, this method's emission peaks were 0.15 to 0.9 eV too low.", "Much of the conduction-band bottom lies on La, whose 4f levels r²SCAN misplaces, so the defect's levels are less sure than usual.", "The charge 0 is stable by only 0.12 eV, which is within this method's error, so it may not be stable at all. Only its likeliest places were calculated, so a lower one may have been missed. Only the nearest neighbours are listed, so longer bonds may be left out."]}, "run_times": {"this_property": ["Our DFT code, r²SCAN single point (16 atoms, 24 k-points): 17 s on 4 vCPUs (AMD EPYC).", "Our DFT code, HSE06 single point, 2 runs (16 atoms, 48 k-points): 2.9 min each on 32 vCPUs (AMD EPYC).", "Our DFT code, r²SCAN single point with band energies (16 atoms, 54 k-points, bands at 4 k-points): 23 s on 4 vCPUs (AMD EPYC).", "Our DFT code, r²SCAN DFPT Γ-point phonons, permittivity and Born charges with their ground state (16 atoms, 112 k-points, further k-points of its own for the field's response): 10 min on 16 vCPUs (AMD EPYC).", "pydefect, finite-size charge corrections, 13 runs: 2 to 3 s each on 4 vCPUs (AMD EPYC), summing to 34 s.", "Its runs, timed or not, include those on the perfect crystal, and any on an element, but not those behind its hull of competing phases."]}}